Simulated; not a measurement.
{"formula": "Zr2CrPt", "space_group": "P4/mmm", "property": "optical response and colour of a metal", "method": {"name": "r²SCAN", "program": "dft", "known_error": "In our tests on 21 metals, its reflectance near 633 nm missed the measured one by 4 percentage points in the median, but by 19 to 28 in copper, TiN and AuAl₂, and in an earlier test by 38 in VN."}, "notes": ["The spectrum is that of independent particles, without local fields or spin–orbit coupling. The free electrons' damping isn't calculated, but taken as 0.1 eV. The transitions between bands are smeared by 0.1 eV, and their lifetimes, which would smooth peaks and dips, are left out.", "A reflectance is a flat surface's at normal incidence, and the colour is that of its mirror reflection in daylight. They and ε are means over polarisations. The film is free-standing and has that mean ε, and the sunlight is AM1.5G. The sphere is far smaller than the wavelength, and a value for a range is a mean over photon energy.", "These are the figures of the magnetic order that is given, and can change much with that order. The plasma energy and colour can be far off if the moments are false.", "The lowest plasmon is taken as the first energy at which ε₁ rises through zero with an ε₂ under 2, or under 5 if that zero is sharp. The strongest peak of energy loss can lie far higher. Over 8 eV ε₁ often grazes zero, so the plasmon can be many eV wide, and another zero could have counted. Its energy hasn't been tested against measurement.", "The remaining notes are on the crystal's structure and ground state.", "r²SCAN puts the magnetic metals Cr, Fe and Co too low in energy beside many of their compounds, so one that has been made can seem unstable, most of all where that element is among its competing phases.", "r²SCAN can give a metal moments that are too large, or that the real one lacks, and can choose the wrong order."], "caution": "The crystal's structure or ground state is in some doubt; see the notes after the results.", "structure": {"cell": {"a": 3.316, "c": 6.481}, "sites": [["Zr", "2g", 0, 0, 0.2425], ["Cr", "1c", 0.5, 0.5, 0], ["Pt", "1d", 0.5, 0.5, 0.5]], "relaxed_in": "r²SCAN", "starting_structure": "a guess, made by putting other elements into a known structure and scaling its cell"}, "values": {"unscreened_plasma_energy_of_free_electrons_eV": 4.52, "least_unscreened_plasma_energy_over_polarisations_eV": 3.86, "polarisation_of_plasmon_and_onset": "across c", "lowest_plasmon_eV": 11.29, "interband_onset_eV": null, "reflectance_percent": {"450 nm": 53, "550 nm": 57, "633 nm": 56, "650 nm": 57}, "permittivity_at_633_nm": {"ε1": 1.2, "ε2": 24}, "interband_ε2": {"0.5 eV": 65, "0.75 eV": 40, "1 eV": 29, "1.25 eV": 28, "1.5 eV": 28, "2 eV": 24, "3 eV": 16, "5 eV": 11}, "colour_CIELAB": {"L*": 80, "a*": -2, "b*": 3, "C*": 4}, "sunlight_absorbed_by_an_opaque_piece_percent": 41, "daylight_through_a_10_nm_film_percent": 18, "width_of_hyperbolic_range_eV": 0.0, "absorption_of_a_small_sphere_in_water_um2_per_um3": {"400 to 700 nm": 13, "700 to 1350 nm": 4.8}, "mean_interband_ε2_from_800_to_2500_nm": 35}, "ground_state": {"method": "r²SCAN", "program": "dft", "energy_above_hull_meV_per_atom": 172, "magnetic_order": "ferromagnetic", "kind_of_order_is_decided_in_this_method": false}, "notes_on_the_results": {"notes": ["The free electrons' plasma energy is 4.52 eV (4.8 across c and 3.9 along c). The plasmon is given for light polarised across c, where the crystal conducts best. That polarisation's ε₁ first rises through zero at 1.14 eV, but with an ε₂ of 26 that is too damped to count as a plasmon. The lowest zero that is sharp, or has little loss, is the plasmon at 11.29 eV.", "For light polarised across c, the ε₂ of the transitions between bands is already over 1 at 0.3 eV, the lowest energy that is looked at, so no onset is given. A clear window, in which it stays under 1 just above the plasmon, is looked for only where the plasmon lies under 5 eV.", "At 633 nm, depending on the polarisation, it reflects 57% across c and 53% along c, a contrast of 4 points.", "The absorption of a small sphere of it in water has no strong, clear peak between 0.5 and 5 eV, but rises to 44 μm² per μm³ by 5 eV. The sphere's plasmon needs ε₁ near −3.5 and a small ε₂.", "From 2.12 eV to 3.12 eV, ε₁ is negative for one polarisation and positive for another, and that is the widest of several such stretches. But to count as hyperbolic it has to be larger in size than ε₂ in both, and no such range is 0.05 eV wide. Within that stretch it comes nearest at 2.56 eV, where ε is −4.8 + 18i across c and 2.9 + 19i along c.", "The remaining notes are on the crystal's structure and ground state.", "The magnetic order is undecided, since the lowest states are too close to rank with confidence."]}, "run_times": {"this_property": ["r²SCAN single point with independent-particle optics (4 atoms, 3,136 k-points, 1,568-point k-mesh for the optics, 72 bands, k·p interpolation between the k-points, spin-polarised): 1.7 min on 4 vCPUs (AMD EPYC)."]}}